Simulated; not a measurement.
{"reaction": "[Pb(C₂O₄)(H₂O)₃] ⇌ [Pb(C₂O₄)(OH)(H₂O)₂]⁻ + H⁺", "what": "Loss of a proton from Pb(II) with 1 × oxalate, at a net charge of 0", "ligand": {"name": "oxalate", "as_a_neutral_molecule": "C₂H₂O₄", "SMILES_without_its_movable_protons,_and_with_its_donors_numbered": "[O-:1]C(=[O:2])C([O-:3])=[O:4]"}, "about": "An equilibrium in water at 25 °C and infinite dilution, of the sort that decides what wet etches, cleans and polishes dissolve and keep in solution. A complex here has one central atom, and is given in its lowest form found, with whatever number of bound waters that has. Ions and ligands are crossed to fill series, so many of these species would really precipitate, polymerise or react further, or form too slowly to be seen, and none of that is considered.", "series": ["Loss of a proton from M(II) with 1 × oxalate, at a net charge of 0", "Loss of a proton from Pb(II) with 1 × L, at a net charge of 0", "Loss of a proton from Pb(II) with n × oxalate, at a net charge of +2 − 2n", "Loss of a proton from Pb(II) with 1 × oxalate, at a net charge of q"], "method": {"solvent": "There are two models of the water, both inside a continuum. The fuller one gives each solute 12 explicit outer waters, beyond any that are bound to its centre. The other has no outer waters. The continuum has no hydrogen bonds, and hydrates small or highly charged ions too weakly, so without outer waters a reaction that neutralises charge is often too favourable by many powers of ten.", "structures": "The learned potential OrbMol-v2, with a cheap continuum and corrections from DFT, searched the number of bound waters, the donors, the protons' places, the shape and the conformation. The lowest forms were then relaxed in B3LYP-D4 by PySCF, in C-PCM water with SMD's radii, with def2-SVP on H to F, def2-TZVP on heavier atoms (less the main groups' f functions), and diffuse functions on N, chalcogens and halogens. They were ranked by their free energy in ωB97M-V, the main method, less 8 kJ/mol for each bound water, which is our estimate of its gain from outer waters. The lowest was given outer waters, as were any close second and any likely form with one or two more bound waters, which may last only among outer ones. The lowest of those was then taken, by that method and the potential's vibrations, or by DFT's own where those were in doubt. It's used in every method. The model with no outer waters uses the form from which that cluster was begun, which needn't be its own lowest. Except under its clusters, a species is described below as it is with no outer waters.", "outer_waters": "The learned potential searched about 250 arrangements of the outer waters on that form, and B3LYP-D4 relaxed the whole of the likeliest cluster in which the solute keeps its protons and ligands. Its vibrations are from one-sided differences of DFT's forces, less the potential's estimate of their anharmonic error. A solute X has the chemical potential of X(H₂O)₁₂, less that of (H₂O)₁₂ at a twelfth of the liquid's concentration. One minimum so stands for the liquid's many arrangements. Bound waters may come off as it relaxes, which leaves more than 12 outer ones, and those further ones are subtracted at water's own chemical potential. The solute's conformation isn't searched again among the waters, so it may keep an inner hydrogen bond that they would really open. A free ligand, or an ion with only water's ligands, usually has the mean of two or three independent searches. Any CCSD(T) value with outer waters is ωB97M-V's, plus what CCSD(T) changes in the reaction without them, in which each proton is for this counted as H₃O⁺ less H₂O. There is none if a species has another form among the waters.", "free_energies": "All methods share the terms for nuclear motion: a rigid rotor with B3LYP-D4's unscaled harmonic vibrations, from differences of its forces, with Grimme's free-rotor entropy for modes under about 100 cm⁻¹. Small imaginary wavenumbers, which waters' nearly free turns often give, count as real. The terms include the spin's multiplicity and the symmetry number, which for a complex and its clusters is that of its donors on the nearest ideal polyhedron, halved if it's chiral and its ligand isn't. A linear complex has the whole molecule's, if that is larger. Other forms, conformers and orbital degeneracy aren't counted. Solutes are at 1 mol/L, and water is the pure liquid.", "energies": "Final energies are single points by PySCF, in the def2-TZVPD basis with density fitting, in SMD's continuum of water at 25 °C, with SMD18's radii for Br and I and at least 2 Å for each metal. Elements past Kr have def2's scalar-relativistic core potentials, and there is no other relativity, no spin–orbit coupling and no counterpoise correction. The second continuum is C-PCM, with 1.2 times the van der Waals radii (1.32 Å for H, and at least 2.4 Å for metals) and no surface tensions. The values in a vacuum are on the same structures. There most ions with two or more negative charges don't bind their last electrons, which only the basis holds in. CCSD(T) is a composite estimate of its basis limit in a vacuum, with ωB97M-V's solvation energy added: Hartree–Fock in quadruple zeta, MP2's correlation extrapolated from triple and quadruple zeta (both by PySCF), and Psi4's DLPNO-CCSD(T) less its local MP2 in triple zeta, with its normal cut-offs, but for a tight one on pairs and looser ones on triples. The bases are jun-cc-pV(n+d)Z for H, B to F and Al to Cl, cc-pwCVnZ for the d block, and aug-cc-pwCVnZ less its highest diffuse shell for the heavier p block, with core potentials from Cu on. The d block's outer cores and the heavier p block's d shells are correlated, and other cores are frozen. On 14 small reactions of ours, the local approximation was 0.014 eV (0.6% of their mean size) from canonical CCSD(T) on average, and at most 0.04 eV (3%), and bound every complex a little too weakly.", "water": "With outer waters, a water molecule's chemical potential is the step from (H₂O)₁₂ to (H₂O)₁₃, by the means of about 16 searches of each. Without them, it's that of one molecule in the continuum, at 55.34 mol/L.", "protons": "With outer waters, the proton's chemical potential is calculated, as the step from (H₂O)₁₂ to H⁺(H₂O)₁₂. Without them it isn't calculated: its hydration free energy is −1112.5 kJ/mol, which Tissandier and colleagues derived from measurements (as given by Kelly, Cramer and Truhlar, J. Phys. Chem. B 111, 408).", "properties": "Charges, spins and Wiberg's bond orders are of ωB97M-V's orbitals in SMD, in intrinsic atomic orbitals that are built on the free atoms' Hartree–Fock orbitals. The frontier levels are that calculation's too, where the lowest empty one is often a diffuse state, and the dipole is about the centre of mass.", "tests": "Of 464 species that were searched again with twice the starts, 13 came out over 14 kJ/mol lower with outer waters, which is 2.5 powers of ten in a constant, and 13 as much higher. The largest fall was 25 kJ/mol. Of 925 searches of outer waters on ions that had several, 1 ended over 25 kJ/mol above their middle one, or the lower of two. Such a stray is left out, but wouldn't be noticed in a complex with a ligand, which nearly always has only one. In 189 reactions with no outer waters, ωB97M-V/def2-QZVPPD was 2.9 kJ/mol from the main method on average (4.2% of their free energies' mean size). In 189 reactions with no outer waters, ωB97M-V by Psi4 was 0.9 kJ/mol from the main method on average (1.3% of their free energies' mean size).", "runs": "The runs below include those on rival forms, whose warnings needn't apply to the forms that are used."}, "results": [{"model": "with 12 outer waters", "equation": "[Pb(C₂O₄)(H₂O)₃] ⇌ [Pb(C₂O₄)(OH)(H₂O)₂]⁻ + H⁺", "known_error": "Against 183 pKa values of complexes and oxoacids that were measured, or follow from measured constants, ωB97M-V's values with 12 outer waters were 1.6 powers of ten off on average (26% of their mean size), with a mean error of −0.3. The other methods' average misses were: PBE0-D3(BJ) 2.2, r²SCAN-D4 2.6, CCSD(T) 2.1 (on 81). Between like-charged cases that differ only in the ion or the ligand, the 1548 changes were off by 55% of their measured mean size, and 90% of the 1221 of a power of ten or more had the right sign. Within one oxidation state, the 563 changes were off by 80% of their measured mean size, and 85% of the 362 of a power of ten or more had the right sign. The check of ωB97M-V, whose marks were 2 powers of ten, 50% and 85%, was missed. For the 50 with this case's charges, the mean error was −1.0, with a standard deviation of 2.2. For the 4 with this ion, the mean error was −1.1. Too few have this ligand to give an error for those.", "scatter": "Independent searches of one solute's outer waters scatter by about 6 kJ/mol, which here is a standard deviation of about 1.4 in the value.", "pKa": {"ωB97M-V": 8.0, "PBE0-D3(BJ)": 7.5, "r²SCAN-D4": 5.9}, "agreement": "The 3 methods agree in sign, and span 2.1, or 26% of ωB97M-V's value. They share the structures and the model of the water, whose errors aren't in that spread."}, {"model": "with no outer waters", "equation": "[Pb(C₂O₄)(H₂O)₂] ⇌ [Pb(C₂O₄)(OH)(H₂O)]⁻ + H⁺", "known_error": "Against 184 pKa values of complexes and oxoacids that were measured, or follow from measured constants, ωB97M-V's values with no outer waters were 3.7 powers of ten off on average (61% of their mean size), with a mean error of −1.6. The other methods' average misses were: PBE0-D3(BJ) 3.7, r²SCAN-D4 3.6, LC-ωPBE-D3(BJ) 3.8, CCSD(T) 4.3 (on 98). Between like-charged cases that differ only in the ion or the ligand, the 1583 changes were off by 91% of their measured mean size, and 87% of the 1256 of a power of ten or more had the right sign. Within one oxidation state, the 564 changes were off by 118% of their measured mean size, and 85% of the 363 of a power of ten or more had the right sign. The check of ωB97M-V, whose marks were 2 powers of ten, 50% and 85%, was missed. For the 51 with this case's charges, the mean error was −1.4, with a standard deviation of 3.9. For the 4 with this ion, the mean error was −1.7. Too few have this ligand to give an error for those.", "pKa": {"ωB97M-V": 9.2, "PBE0-D3(BJ)": 11.7, "r²SCAN-D4": 10.0, "LC-ωPBE-D3(BJ)": 12.0, "CCSD(T)": 11.3}, "agreement": "The 5 methods agree in sign, and span 2.8, or 30% of ωB97M-V's value. They share the structures and the model of the water, whose errors aren't in that spread.", "in_another_continuum": {"ωB97M-V in C-PCM": 6.4}}], "free_energy's_parts_kJ_per_mol": {"ωB97M-V energy in a vacuum": 1296.9, "ωB97M-V SMD solvation": -86.4, "the protons' cited hydration": -1112.5, "B3LYP-D4 nuclear motion, with spin and symmetry": -45.4, "total with no outer waters": 52.6, "ωB97M-V change to the model with outer waters": -6.6, "total with 12 outer waters": 45.9}, "species": [{"species": "[Pb(C₂O₄)(H₂O)₂]", "spin": "singlet", "coordination_number": 4, "shape": "distorted seesaw", "bonds_to_the_centre": [{"donor": "carboxyl O of C₂O₄", "B3LYP-D4_lengths_Å": [2.362, 2.417], "ωB97M-V_bond_orders": [0.35, 0.31]}, {"donor": "H₂O", "B3LYP-D4_lengths_Å": [2.503, 2.648], "ωB97M-V_bond_orders": [0.26, 0.19]}], "ωB97M-V_charges_e": {"Pb": 1.36, "C₂O₄": -1.6, "H₂O, on average": 0.12}, "most_positive_proton": {"on": "O", "ωB97M-V_charge_e": 0.43, "B3LYP-D4_bond_length_Å": 0.972}, "ωB97M-V_levels_eV": {"highest filled": -9.737, "lowest empty": 0.544}, "ωB97M-V_dipole_D": 24.29, "ωB97M-V_SMD_solvation_energy_kJ_per_mol": -279.8, "CCSD_T1_diagnostic": 0.0175, "B3LYP-D4_zero_point_energy_kJ_per_mol": 189.0, "symmetry_number": 0.5, "searched": {"relaxations by the learned potential": 660, "constitutions ranked by DFT": 86, "forms that DFT began to relax": 17}, "other_forms": [{"form": "[Pb(C₂O₄)(H₂O)₃]", "spin": "singlet", "shape": "square pyramidal", "donors": {"carboxyl O of C₂O₄": 2, "H₂O": 3}, "free_energy_above_it_with_no_outer_waters_kJ_per_mol": {"ωB97M-V": 5.2, "PBE0-D3(BJ)": 5.7, "r²SCAN-D4": 3.1, "LC-ωPBE-D3(BJ)": 7.3}}, {"form": "[Pb(C₂O₄)(H₂O)]", "spin": "singlet", "shape": "trigonal pyramidal", "donors": {"carboxyl O of C₂O₄": 2, "H₂O": 1}, "free_energy_above_it_with_no_outer_waters_kJ_per_mol": {"ωB97M-V": -1.2, "PBE0-D3(BJ)": -2.5, "r²SCAN-D4": 1.8, "LC-ωPBE-D3(BJ)": -4.8}}], "B3LYP-D4_harmonic_wavenumbers_cm⁻¹": "20 34 43 53 62 84 100 117 153 187 194 228 332 344 387 390 482 494 495 571 767 858 888 1318 1426 1567 1568 1643 1650 3742 3750 3822 3830", "B3LYP-D4_atoms_Å": "Pb 0.000 0.000 0.000; O 0.205 -2.332 -0.312; C -0.550 -2.929 -1.156; O -0.528 -4.143 -1.391; C -1.578 -2.029 -1.942; O -1.572 -0.784 -1.659; O -2.319 -2.575 -2.771; O 2.526 -0.565 0.561; O 1.284 0.231 -2.136; H 2.613 -1.533 0.536; H 0.734 0.574 -2.860; H 2.036 0.843 -2.071; H 2.742 -0.320 1.475", "forms_compared_with_outer_waters": {"about": "Each is from its own search, and as DFT left it. Their free energies are by ωB97M-V and the learned potential's vibrations, and are unsure by about 10 kJ/mol. ", "forms": [{"form": "[Pb(C₂O₄)(H₂O)₃]", "spin": "singlet", "shape": "square pyramidal", "donors": {"carboxyl O of C₂O₄": 2, "H₂O": 3}, "free_energy_kJ_per_mol": 0}, {"form": "[Pb(C₂O₄)(H₂O)₄]", "spin": "singlet", "shape": "octahedral", "donors": {"carboxyl O of C₂O₄": 2, "H₂O": 4}, "free_energy_kJ_per_mol": 11}]}, "its_clusters_with_outer_waters": [{"its_form_in_this_cluster": {"form": "[Pb(C₂O₄)(H₂O)₃]", "spin": "singlet", "shape": "square pyramidal", "donors": {"carboxyl O of C₂O₄": 2, "H₂O": 3}}, "hydrogen_bonds_given_to_the_outer_waters": 5, "hydrogen_bonds_taken_from_them": 5, "ωB97M-V_charge_on_them_e": 0.0, "B3LYP-D4_bonds_to_the_centre_Å": {"carboxyl O of C₂O₄": [2.417, 2.508], "H₂O": [2.547, 2.572, 2.719]}, "ωB97M-V_chemical_potential_less_that_with_no_outer_waters_kJ_per_mol": -6.9}], "the_first_cluster's_B3LYP-D4_atoms_Å": "Pb 0.000 0.000 0.000; O 1.296 -1.693 -1.138; C 0.841 -2.300 -2.165; O 1.389 -3.260 -2.727; C -0.518 -1.777 -2.743; O -1.152 -0.951 -2.015; O -0.880 -2.199 -3.856; O 2.247 0.103 1.248; O 1.133 1.365 -1.828; H 3.033 -0.071 0.674; H 0.506 2.082 -2.115; H 1.973 1.804 -1.520; H 2.330 1.052 1.494; O -2.508 1.084 -3.267; H -2.499 0.719 -4.180; H -2.095 0.352 -2.751; O 3.464 2.391 -0.931; H 3.183 2.675 -0.036; H 3.917 1.530 -0.775; O 3.575 -4.321 -1.431; H 2.787 -3.988 -1.928; H 3.334 -4.141 -0.502; O -0.723 3.069 -2.793; H -1.417 2.387 -3.000; H -1.140 3.672 -2.159; O -0.284 -2.261 1.483; H 0.616 -2.658 1.464; H -0.439 -2.024 2.411; O 2.331 -3.132 0.909; H 2.098 -2.573 0.127; H 2.957 -2.596 1.419; O 3.872 -1.291 -4.507; H 3.055 -0.738 -4.405; H 4.487 -0.740 -5.014; O 4.496 -0.117 -0.300; H 4.661 -0.835 -0.978; H 5.296 -0.085 0.245; O 2.439 2.861 1.661; H 1.584 3.320 1.696; H 2.962 3.244 2.383; O 4.989 -2.015 -2.104; H 4.544 -2.860 -1.855; H 4.581 -1.755 -2.966; O 1.577 0.148 -4.240; H 1.529 0.876 -4.877; H 1.439 0.573 -3.357; O -2.199 -0.481 -5.573; H -3.019 -0.893 -5.886; H -1.790 -1.150 -4.972"}, {"species": "[Pb(C₂O₄)(OH)(H₂O)]⁻", "spin": "singlet", "coordination_number": 4, "shape": "distorted seesaw", "bonds_to_the_centre": [{"donor": "carboxyl O of C₂O₄", "B3LYP-D4_lengths_Å": [2.423, 2.433], "ωB97M-V_bond_orders": [0.29, 0.29]}, {"donor": "OH", "B3LYP-D4_lengths_Å": [2.24], "ωB97M-V_bond_orders": [0.57]}, {"donor": "H₂O", "B3LYP-D4_lengths_Å": [2.784], "ωB97M-V_bond_orders": [0.14]}], "ωB97M-V_charges_e": {"Pb": 1.24, "C₂O₄": -1.63, "OH": -0.67, "H₂O": 0.06}, "most_positive_proton": {"on": "O", "ωB97M-V_charge_e": 0.417, "B3LYP-D4_bond_length_Å": 0.97}, "ωB97M-V_levels_eV": {"highest filled": -9.469, "lowest empty": 0.868}, "ωB97M-V_dipole_D": 22.49, "ωB97M-V_SMD_solvation_energy_kJ_per_mol": -366.3, "CCSD_T1_diagnostic": 0.0183, "B3LYP-D4_zero_point_energy_kJ_per_mol": 158.3, "symmetry_number": 0.5, "searched": {"relaxations by the learned potential": 220, "constitutions ranked by DFT": 32, "forms that DFT began to relax": 9}, "other_forms": [{"form": "[Pb(C₂O₄)(OH)]⁻", "spin": "singlet", "shape": "trigonal pyramidal", "donors": {"carboxyl O of C₂O₄": 2, "OH": 1}, "free_energy_above_it_with_no_outer_waters_kJ_per_mol": {"ωB97M-V": -8.3, "PBE0-D3(BJ)": -9.6, "r²SCAN-D4": -5.8, "LC-ωPBE-D3(BJ)": -11.8}}], "B3LYP-D4_harmonic_wavenumbers_cm⁻¹": "34 41 54 71 104 122 140 159 179 185 188 315 343 381 468 479 496 573 692 766 860 888 1328 1436 1571 1635 1640 3715 3787 3820", "B3LYP-D4_atoms_Å": "Pb 0.000 0.000 0.000; O 0.473 0.029 2.386; C -0.127 0.870 3.130; O 0.021 0.979 4.358; C -1.137 1.850 2.416; O -1.255 1.722 1.153; O -1.746 2.676 3.112; O -1.581 -1.468 0.600; O -2.050 1.142 -1.498; H -1.944 -1.872 -0.204; H -1.697 1.730 -2.186; H -2.251 1.733 -0.750", "forms_compared_with_outer_waters": {"about": "Each is from its own search, and as DFT left it. Their free energies are by ωB97M-V and the learned potential's vibrations, and are unsure by about 10 kJ/mol. ", "forms": [{"form": "[Pb(C₂O₄)(OH)(H₂O)₂]⁻", "spin": "singlet", "shape": "square pyramidal", "donors": {"carboxyl O of C₂O₄": 2, "OH": 1, "H₂O": 2}, "free_energy_kJ_per_mol": 0}, {"form": "[Pb(C₂O₄)(OH)(H₂O)]⁻", "spin": "singlet", "shape": "pyramidal, with the ion at the apex", "donors": {"carboxyl O of C₂O₄": 2, "OH": 1, "H₂O": 1}, "free_energy_kJ_per_mol": 2}, {"form": "[Pb(C₂O₄)(OH)]⁻", "spin": "singlet", "shape": "trigonal pyramidal", "donors": {"carboxyl O of C₂O₄": 2, "OH": 1}, "free_energy_kJ_per_mol": 7}]}, "its_clusters_with_outer_waters": [{"its_form_in_this_cluster": {"form": "[Pb(C₂O₄)(OH)(H₂O)₂]⁻", "spin": "singlet", "shape": "square pyramidal", "donors": {"carboxyl O of C₂O₄": 2, "OH": 1, "H₂O": 2}}, "hydrogen_bonds_given_to_the_outer_waters": 3, "hydrogen_bonds_taken_from_them": 7, "ωB97M-V_charge_on_them_e": -0.35, "B3LYP-D4_bonds_to_the_centre_Å": {"carboxyl O of C₂O₄": [2.51, 2.542], "OH": [2.291], "H₂O": [2.712, 2.736]}, "ωB97M-V_chemical_potential_less_that_with_no_outer_waters_kJ_per_mol": -20.6}], "the_first_cluster's_B3LYP-D4_atoms_Å": "Pb 0.000 0.000 0.000; O 0.362 0.327 2.495; C -0.640 0.432 3.265; O -0.596 0.570 4.501; C -2.045 0.381 2.581; O -2.086 -0.061 1.394; O -3.038 0.777 3.228; O -0.758 2.152 -0.200; O -1.913 -0.296 -1.933; O 2.269 1.485 0.003; H -0.189 2.630 -0.822; H -2.524 0.434 -1.697; H -2.438 -1.125 -1.823; H 3.013 0.946 0.314; H 2.195 2.220 0.667; O -3.231 1.994 -0.941; H -3.445 2.692 -1.577; H -2.262 2.147 -0.673; O 2.636 1.321 3.642; H 1.828 0.877 3.281; H 2.442 1.458 4.582; O -3.304 4.437 2.686; H -3.823 3.782 2.169; H -3.227 4.011 3.573; O -3.408 -2.581 -1.499; H -3.850 -2.221 -0.686; H -4.119 -2.687 -2.149; O -4.344 -1.471 0.789; H -5.123 -0.867 0.733; H -3.571 -0.888 0.990; O -4.609 2.238 1.417; H -4.101 2.167 0.570; H -4.117 1.667 2.051; O -6.456 0.312 0.760; H -6.797 0.504 -0.127; H -5.884 1.088 0.988; O 2.081 3.441 1.939; H 1.118 3.599 2.060; H 2.320 2.805 2.651; O -0.682 3.557 2.054; H -1.568 3.934 2.241; H -0.774 3.030 1.211; O -0.207 3.076 5.594; H -0.184 2.156 5.248; H 0.019 2.993 6.533; O -4.547 -3.181 2.941; H -4.646 -4.067 2.562; H -4.491 -2.580 2.159; O -2.982 2.946 5.004; H -2.953 2.117 4.475; H -2.052 3.079 5.289"}], "run_times": ["a search by a learned potential (OrbMol-v2, with a cheap continuum), with single points by B3LYP-D4 in C-PCM water in PySCF (19 atoms): 238 s on 16 vCPUs (Intel Xeon).", "relaxation of the likeliest forms by B3LYP-D4 in C-PCM water, in PySCF, 4 runs (19 to 25 atoms): 313 to 1,087 s each on 8 vCPUs (AMD EPYC, Intel Xeon).", "a search by a learned potential (OrbMol-v2, with a cheap continuum), with single points and forces by B3LYP-D4 in C-PCM water in PySCF, 3 runs (22 to 25 atoms): 289 to 660 s each on 16 vCPUs (AMD EPYC, Intel Xeon).", "a search by a learned potential (OrbMol-v2, with a cheap continuum), with single points by B3LYP-D4 in C-PCM water in PySCF (3 atoms): 18 s on 8 vCPUs (AMD EPYC).", "relaxation of the likeliest forms by B3LYP-D4 in C-PCM water, in PySCF (3 atoms): 17 s on 4 vCPUs (AMD EPYC).", "vibrations by B3LYP-D4 in C-PCM water, in PySCF, 3 runs (3 to 10 atoms): 5 to 264 s each on 4 vCPUs (AMD EPYC).", "def2-TZVPD single points in PySCF, in four functionals in SMD water, and in ωB97M-V also in C-PCM and a vacuum, 12 runs (3 to 19 atoms): 11 to 700 s each on 4 vCPUs (AMD EPYC, Intel Xeon).", "vibrations by B3LYP-D4 in C-PCM water, in PySCF, 3 runs (12 to 16 atoms): 113 to 200 s each on 16 vCPUs (AMD EPYC).", "a search for forms with more bound waters by a learned potential (OrbMol-v2, with a cheap continuum), with single points by B3LYP-D4 in C-PCM water in PySCF, 2 runs (18 to 22 atoms): 55 to 118 s each on 8 vCPUs (AMD EPYC, Intel Xeon).", "a search of outer waters by a learned potential (OrbMol-v2, with a cheap continuum), 6 runs (45 to 58 atoms): 638 to 1,391 s each on 32 vCPUs (AMD EPYC, Intel Xeon).", "relaxation with outer waters by B3LYP-D4 in C-PCM water, in PySCF, 6 runs (45 to 58 atoms): 569 to 1,297 s each on 16 vCPUs (AMD EPYC, Intel Xeon).", "def2-TZVPD single points in PySCF, in three functionals in SMD water, 3 runs (51 to 58 atoms): 768 to 1,042 s each on 32 vCPUs (AMD EPYC, Intel Xeon).", "def2-TZVPD single points in PySCF, in three functionals in SMD water, 3 runs (45 to 49 atoms): 869 to 1,089 s each on 16 vCPUs (AMD EPYC).", "vibrations with outer waters by B3LYP-D4 in C-PCM water, in PySCF, 4 runs (49 to 51 atoms): 1,546 to 1,913 s each on 32 vCPUs (AMD EPYC)."]}